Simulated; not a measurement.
{"formula": "MnGaPa2O8", "space_group": "C2/m", "property": "magnetic ground state among collinear orders", "method": {"name": "r²SCAN", "program": "dft", "known_error": "On insulators without a U in our tests, it told rightly whether a magnet has a net moment or is an antiferromagnet in 124 of 135, missed measured ordered moments by 0.4 μB on average, and gave an order to 9 of 22 that really have none. Its competing phases and elements may have used any of our builds. Put on one zero, their energies agreed within 0.13 meV per atom in nine of ten, but about one magnetic run in fifty ended in another state."}, "notes": ["The moments are spins alone, and a site's is that within a sphere whose radius is about 0.4 of its atom's shortest bond.", "The values with spin–orbit coupling rest on a further run, with no atom moved and the spins started along c. All the others leave it out.", "Few compounds of Pa have been made, so a missing competing phase is likelier than usual."], "caution": "Some of these results are doubtful; see the notes after them.", "structure": {"cell": {"a": 6.772, "b": 6.432, "c": 7.148, "beta": 95.26}, "sites": [["Mn", "2a", 0, 0, 0], ["Ga", "2c", 0, 0, 0.5], ["Pa", "4i", 0.4945, 0, 0.2512], ["O", "4g", 0, 0.2935, 0], ["O", "4h", 0, 0.2956, 0.5], ["O", "4i", 0.1787, 0, 0.2286], ["O", "4i", 0.1994, 0, 0.7119]], "relaxed_in": "r²SCAN", "starting_structure": "a calculated one from the Alexandria database"}, "values": {"magnetic_order": "antiferromagnetic", "kind_of_order_is_decided_in_this_method": true, "net_moment_μB_per_formula_unit": 0.0, "site_moments_μB": {"Mn": [3.22, -3.22]}, "with_spin_orbit": {"sizes_of_spin_moments_μB": {"Mn": 3.22}}, "without_it_on_the_same_k_points": {"sizes_of_spin_moments_μB": {"Mn": 3.22}}, "list_of_orders": [{"order": "the ground state's order (spins opposed in all of the Mn–Mn pairs at 4.67 Å and all at 7.15 Å)", "energy_meV_per_magnetic_atom": -2.3}, {"order": "spins opposed in all of the Mn–Mn pairs at 4.67 Å and none at 7.15 Å", "energy_meV_per_magnetic_atom": -2.3}, {"order": "spins opposed in half of the Mn–Mn pairs at 4.67 Å and all at 7.15 Å", "energy_meV_per_magnetic_atom": -1.2}, {"order": "spins opposed in half of the Mn–Mn pairs at 4.67 Å and none at 7.15 Å", "energy_meV_per_magnetic_atom": -1.2}, {"order": "parallel spins", "energy_meV_per_magnetic_atom": 0}]}, "ground_state": {"method": "r²SCAN", "program": "dft", "energy_above_hull_meV_per_atom": 114}, "notes_on_the_results": {"notes": ["By their coarse meshes of k-points, the list's energies can be several meV off.", "Spins are opposed in all of the Mn–Mn pairs at 4.67 Å and in none at 6.43 Å.", "This is the lowest state found from six collinear starts. The list's distances and energies, per Mn, are from rougher runs with fewer k-points, on the structure relaxed from parallel spins. With the full k-points, and relaxed only where that promised a gain, this state lies 2.3 meV per Mn below parallel spins. Relaxing this order promised next to no gain, so its structure is the one to which the parallel start relaxed. The list leaves out further states, from 0.0 up.", "Without a U, the gap in r²SCAN of a compound with moments on an open d shell can be several times too narrow."]}}